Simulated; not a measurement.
{"step": "TiCpCl3* → TiCpCl2* + Cl*", "abbreviations": {"Cp": "cyclopentadienyl, C5H5"}, "face": "Ti₅Si₃(0001)", "about": "Part of a network of reactions for the thermal atomic layer deposition of Ti5Si3 on itself. The slab was cut from the crystal at rev-vdW-DF2's lattice (a = 7.444, c = 5.105 Å), and is 7.7 Å thick, with its lowest 53% of atoms held and Si and Ti outermost. In rev-vdW-DF2 it had the lowest surface energy of 13 endings of 3 low-index faces that aren't polar, each in its smallest cell, at chemical potentials midway between those of the film's equilibria with its two neighbouring solids. It's a magnet in rev-vdW-DF2, with up to 0.3 μB on an atom, and the learned potentials that proposed its structures take no spin. In rev-vdW-DF2's tests of this slab with Cl, CO and an adatom, a finer k-mesh than the energies' moved an energy of adsorption by up to 0.005 eV (0.2%), and more held layers by 0.08 eV (3.8%), where the percentages are of those energies' mean size. The moments lie in the slab's held underside, and the calculated crystal has none. They vary by a few μB a cell with the method and the k-mesh, at little cost in energy. r²SCAN+rVV10 would make the clean slab a stronger magnet, and 10 meV an atom lower than without spin, but that state isn't used.", "method": "Plane-wave PAW DFT in our DFT code. rev-vdW-DF2 made the structures and vibrations, from starts that learned potentials proposed, and r²SCAN+rVV10, optB88-vdW and RPBE are single points on those structures. optB88-vdW is close kin to rev-vdW-DF2, so their agreement shows little, and RPBE has no dispersion, so it binds large fragments too weakly. A star marks what is adsorbed. Each fragment is alone in its cell on a clean face, where a film that grows is crowded and rough. Energies are electronic, with no zero-point energy unless they say so. The slab is Ti54Si36, with its lowest 48 atoms held, in a cell of 1.44 nm² by 27.5 Å, with a dipole correction. Its k-mesh is 2×2 shifted for structures and 3×3 shifted for energies, which are extrapolated from a Gaussian smearing of 0.2 eV. Each energy had a search for lower electronic states. rev-vdW-DF2's also tested for a magnet, and the other methods have spin only where it found one. Wavenumbers are with the slab held still, so by the reduced mass the stretch of a bond to one of its atoms is too low, by up to about half where that atom is much the lighter. Reactants and products are each at their lowest found, and apart, from runs that aren't among those timed here. For a metal complex that any cycle doses, a whole silane, H2, O2, O3 and N2O, that is only among the forms in which it lands from the gas. Free molecules and solids were relaxed in rev-vdW-DF2 too, in cells and meshes of their own, and each method has one cutoff for them and the slab. Atoms count as bonded within 1.22 times the sum of their covalent radii plus 0.1 Å, and hollows of different stacking aren't told apart.", "search": "The learned potential PET-MAD began 18 scans and 40 guesses with the bonds half made, and refined the lowest, which it also tried at 24 other places. DFT tried 1 of the lowest paths, and a lower one may exist. Moves between sites and conformers are taken to be faster than the step. One calculator jumped between all these structures, which is the likely cause of any warning on its trajectory's energy.", "known_errors": ["Against 15 barriers of small molecules on Ru, Rh, Ir and NiAl, derived from measurements (three are those of functionals that match molecular beams, one of them RPBE), the mean absolute error was 0.41 eV (46% of the mean size) in rev-vdW-DF2, 0.50 (55%) in r²SCAN+rVV10, 0.35 (39%) in optB88-vdW and 0.16 (18%) in RPBE. On average rev-vdW-DF2 put the 7 from the gas 0.56 eV (77%) too low, the 5 splittings on the surface 0.29 eV (31%) too low and the 3 recombinations 0.28 eV (22%) too high. In rev-vdW-DF2, 29 differences between them of over 0.2 eV (0.87 on average) were 58% off, and 86% had the right sign. So rev-vdW-DF2 missed our pass mark (0.2 eV and 25%, with differences under 50% off and 85% right in sign). RPBE met it. Trends between faces are barely tested. No measured case had a halogen, a precursor or a large ligand, or was on Mo or a silicide.", "In all 26 whole reactions that were checked against tabulated enthalpies (of metal halides, carbonyls and RuO₄), all four methods put the way from the gaseous precursor to the film too far uphill, by a mean 1.6 to 1.9 eV a molecule (47% to 57% of the mean size). Their spread doesn't show this error, and how it's shared among the steps is unknown.", "A random 162 steps were searched again on PET-MAD alone, about three times as hard and from another seed. In rev-vdW-DF2 its top was over 0.1 eV lower (about 14% of a typical barrier) in 24, and that much higher in 11. Only 10 of the lower ones were converged saddles that lead to the products, and those were at most 0.5 eV lower.", "As a test of the program alone, VASP made r²SCAN+rVV10 single points on the same structures for 1099 steps of smaller fragments without spin. Its barriers differed from our DFT code's by a mean 0.004 eV (0.6% of their mean size), and by at most 0.03."], "outcome": "On the lowest proposed path DFT couldn't converge this step's saddle, so the barrier is only an estimate, which may be too high or too low. The top is no stationary point: DFT relaxed it with its reacting coordinates held where PET-MAD's path was highest, and with springs on any other bond within the adsorbate that was about to part. ", "reaction_energy_eV": {"rev-vdW-DF2": -2.63, "r²SCAN+rVV10": -2.61, "optB88-vdW": -2.4, "RPBE": -1.79, "range": "0.84 eV, 36% of their mean size (0.23 eV without RPBE)", "signs": "agree"}, "in_rev-vdW-DF2": {"apart": {"TiCpCl3*": "Ti to 2 Ti; Cl to 1 Ti (×3)", "TiCpCl2*": "Ti to 3 Si and 4 Ti; C to 1 Ti (×3); C to 2 Ti (×2); Cl to 1 Ti (×2)", "Cl*": "Cl to 3 Ti"}, "at_the_top": {"bonds_to_the_slab_Å": {"Ti1–Ti(s)": [3.37, 3.37], "Cl12–Ti(s)": [2.43], "Cl13–Ti(s)": [2.38], "Cl14–Ti(s)": [2.38]}, "own_bonds_Å": {"Ti1–C2": 2.37, "Ti1–C4": 2.37, "C2–C4": 1.41, "Ti1–C6": 2.39, "C4–C6": 1.42, "Ti1–C8": 2.4, "C6–C8": 1.41, "Ti1–C10": 2.38, "C2–C10": 1.42, "C8–C10": 1.42, "Ti1–Cl12": 2.42, "Ti1–Cl13": 2.36, "Ti1–Cl14": 2.36}, "bader_charge_e": -0.73, "bader_charges_e": {"Ti1": 1.55, "C2": -0.14, "C4": -0.14, "C6": -0.12, "C8": -0.12, "C10": -0.12, "Cl12": -0.66, "Cl13": -0.66, "Cl14": -0.66}, "work_function_eV": {"clean": 4.54, "with_it": 3.96}, "d_band_centre_of_the_bonded_atoms_when_clean_eV": 0.95, "moment_of_the_cell_μB": {"clean": 2.07, "with_it": 2.43}, "largest_move_of_a_slab_atom_Å": 0.21, "wavenumbers_cm-1": "43 52 56 73 77 104 105 129 140 224 241 244 250 277 282 321 352 370 590 592 805 819 822 828 829 898 911 1008 1019 1060 1061 1130 1256 1365 1366 1428 1438 3133 3139 3149 3153 3162"}}, "notes": ["TiCpCl3* is taken as it lands from the gas, with no full bond from its Ti to the slab. A form with one may be much lower, and may be the one in which it lands on another face."], "doubts": ["Some of these results are doubtful; see the notes after them."], "notes_on_the_results": {"doubts": ["TiCpCl3* has no spin in r²SCAN+rVV10, which would make the slab a stronger magnet. Its energy includes rev-vdW-DF2's change with spin less the clean slab's, of -0.01 eV.", "TiCpCl3* had the program's warning on its electronic state: unconfirmed state.", "TiCpCl2* has no spin in r²SCAN+rVV10, which would make the slab a stronger magnet. Its energy includes rev-vdW-DF2's change with spin less the clean slab's, of -0.05 eV.", "TiCpCl2* had the program's warning on its electronic state: unconfirmed state.", "TiCpCl2* has a ring that lies on the slab, and holds its Ti by only one carbon, so it's well on the way to splitting.", "Cl* has no spin in r²SCAN+rVV10, which would make the slab a stronger magnet. Its energy includes rev-vdW-DF2's change with spin less the clean slab's, of -0.03 eV.", "Cl* had the program's warning on its electronic state: unconfirmed state.", "The top has no spin in r²SCAN+rVV10, which would make the slab a stronger magnet. Its energy includes rev-vdW-DF2's change with spin less the clean slab's, of -0.01 eV.", "The top had the program's warning on its electronic state: unconfirmed state.", "On PET-MAD the molecule broke as it landed in 40 of 112 tries, so it probably also has a faster way to split than this one."]}, "run_times": ["a search for a fragment's poses with the learned potential PET-MAD (104 atoms): 1,333 s on 16 vCPUs (AMD EPYC).", "a search for a step's saddles with the learned potential PET-MAD (104 atoms): 2,098 s on 16 vCPUs (AMD EPYC).", "rev-vdW-DF2 search for a saddle and its ends in our DFT code, with the learned potential PET-MAD choosing the steps (104 atoms): 10,711 s on 16 vCPUs (Intel Xeon).", "rev-vdW-DF2 relaxation of a slab in our DFT code (90 atoms): 360 s on 16 vCPUs (AMD EPYC).", "rev-vdW-DF2 single point on a slab in our DFT code, with a search for lower electronic states, 4 runs (90 to 104 atoms): 93 to 3,225 s each on 16 vCPUs (AMD EPYC).", "r²SCAN+rVV10 single point on a slab in our DFT code, with a search for lower electronic states, 2 runs (90 to 104 atoms): 168 to 212 s each on 16 vCPUs (AMD EPYC).", "optB88-vdW single point on a slab in our DFT code, with a search for lower electronic states (90 atoms): 2,312 s on 16 vCPUs (Intel Xeon).", "RPBE single point on a slab in our DFT code, with a search for lower electronic states (90 atoms): 973 s on 16 vCPUs (AMD EPYC).", "rev-vdW-DF2 single point on a slab in our DFT code, with a search for lower electronic states (104 atoms): 922 s on 32 vCPUs (AMD EPYC).", "optB88-vdW single point on a slab in our DFT code, with a search for lower electronic states (104 atoms): 675 s on 32 vCPUs (AMD EPYC).", "RPBE single point on a slab in our DFT code, with a search for lower electronic states (104 atoms): 522 s on 32 vCPUs (AMD EPYC).", "rev-vdW-DF2 force constants of an adsorbate by finite differences in our DFT code, 3 runs (104 atoms): 1,071 to 3,667 s each on 16 vCPUs (AMD EPYC, Intel Xeon)."]}